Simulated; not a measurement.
{"material": "amorphous ZrSiO₄", "defect": "Y in place of Zr", "method": "These results are calculated by density functional theory, in the hybrid HSE06 unless a key names another functional. The film is modelled by 6 periodic cells, with no surface, which were chosen from 8 for a low energy, a wide gap and few dangling bonds. First the learned potential PET-MAD-S 1.6 quenched them from the melt at about 70 K/ps, with springs to keep hot anions from pairing. r²SCAN then aged each by keeping whichever of over 100 local disturbances lowered it, and r²SCAN+rVV10 relaxed it to zero stress. Plain r²SCAN then relaxed its atoms once more. Each site is a random Zr atom of a cell. The film only relaxes about the defect, and isn't melted or annealed with it, so an impurity that was there during growth may be bonded otherwise. Our plane-wave PAW DFT code relaxed each charge at fixed volume and spin, first in r²SCAN (500 eV) from distorted starts and from the neighbouring charges' structures, and then in HSE06 (450 eV) from the best of those, at Γ. Spin–orbit coupling and zero-point motion are left out. Charged cells have Kumagai and Oba's correction, and vertical levels that of Gake et al., both in our own code, with the film's dielectric constants from perturbation theory in r²SCAN, at Γ in one to three of its cells.", "known_error": "In our tests, mostly on vacancies, H and main-group guests in oxides and nitrides, a site's thermodynamic level in HSE06 moved by 0.05 eV in VASP at the same structures (root mean square), by 0.2 in a cell four times as large, and by 0.2 with 60% more starts, which moved a mean of six sites by 0.1. Most hardly moved, and a few by 1 eV or more. Those starts moved HSE06's vertical levels by 0.4 eV, and formation energies in both HSE06 and r²SCAN by 0.2, apart from two sites in Si₃N₄. Where we compared them, HSE06's gaps of such cells lay from about 1.5 eV under measured ones (SiO₂ and AlN) to about 1 over (Nb₂O₅), so whether a level near an edge is in a real film's gap isn't settled.", "check_against_measurements": "In HSE06, eleven vertical levels in amorphous oxides were 0.9 eV from measured absorption, photoemission and detrapping energies (root mean square), which misses our bar of 0.6, though an absorption also has the attraction that these leave out. The error in a change was 1.2 eV, against 2.1 for predicting none. HSE06's thermodynamic levels in two silicate glasses failed against redox potentials in melts: under 80% of pairs were in order, and changes were worse than predicting none. A melt compensates each charge and these cells don't, and the errors follow the defect's charge, by about 1 eV for each unit.", "definitions": "A level is the Fermi level at which two relaxed charges are equal in energy, whatever barrier lies between them. A vertical level keeps the atoms of its first charge, and has no attraction between electron and hole. Each method's edges are its own highest filled and lowest empty levels of the same cell with nothing added. They can be tail states, and they and the film's own traps can lie on the miscoordinated atoms that a fast quench leaves. U is the level at which a charge gains an electron less that at which it loses one. It is given only at sites where every carrier is on or beside the defect, and the spin on the Y changes in both steps with no bond between anions made or broken, so its mean needn't be the difference of the mean levels. A carrier counts as spread if under about half of it lies in a sphere of 15 atoms' volume. So small a cell can't hold a shallow, hydrogen-like state. A state with no unpaired electron is spin-restricted. Each method has its own state of each charge, which is the lowest that it found, except that one with a spread carrier has to be 0.7 eV lower to count, and one with a carrier trapped elsewhere 0.5 eV. Charges that weren't tried can be lower, as the film itself can trap further carriers. A bond is any contact within 0.45 Å of the covalent radii's sum that no third atom bridges at over 80°. Formation energies have the Fermi level at the method's own valence edge, and exchange atoms with hcp Y and ω-Zr. They leave out what the glass itself gained, where undoing the defect shows a gain. If the Y held all the change, its formal valence would be the charge plus 4. An atom's spin or share is that in its Voronoi cell.", "charges_tried": ["0", "−1"], "site": "1 of 6", "place_angstrom": [5.77, 2.05, 1.76], "bonds_of_the_Zr_that_was_there_in_r2scan": "O at 1.97, O at 2.00, O at 2.07, O at 2.11, O at 2.27, O at 2.48 Å", "the_host_cells_atoms_by_number_of_bonds_in_r2scan": {"O": {"2": 33, "3": 36, "4": 3}, "Si": {"4": 18}, "Zr": {"5": 2, "6": 8, "7": 8}}, "structure_before_relaxing_made_from_the_r2scan_host": {"lattice_angstrom": [[11.084, 0.265, -0.068], [0.266, 10.973, -0.042], [-0.077, -0.032, 11.637]], "positions_angstrom": {"O1": [9.82, 7.13, 3.69], "O2": [6.81, 10.39, -0.11], "O3": [0.65, 6.3, 7.88], "O4": [3.04, 5.74, 3.39], "O5": [5.1, 5.88, 1.93], "O6": [3.77, 9.4, 2.96], "O7": [9.84, 10.8, 1.28], "O8": [6.15, 8.23, 4.03], "O9": [10.54, 1.87, 10.4], "O10": [9.14, 4.56, 3.2], "O11": [3.61, 0.54, 6.44], "O12": [2.41, 5.33, 5.92], "O13": [9.44, 2.36, 5.81], "O14": [3.63, 9.75, 8.67], "O15": [0.62, 1.64, 1.38], "O16": [1.26, 1.11, 7.42], "O17": [5.19, 9.36, 6.3], "O18": [3.4, 1.99, 8.78], "O19": [8.19, 1.02, 10.53], "O20": [6.31, 7.93, 1.06], "O21": [9.7, 0.48, 8.25], "O22": [0.41, 2.14, 4.1], "O23": [9.75, 4.09, 0.67], "O24": [5.47, 8.5, 10.26], "O25": [9.22, 1.44, 3.34], "O26": [6.6, 11.03, 8.93], "O27": [5.15, 2.72, 3.49], "O28": [2.81, 7.47, 1.52], "O29": [5.91, 5.91, 10.99], "O30": [4.7, 3.52, 0.77], "O31": [2.58, 11.62, 3.25], "O32": [2.23, 10.15, 1.15], "O33": [3.21, 5.61, 11.14], "O34": [-0.2, 10.83, 5.17], "O35": [10.44, 7.26, 10.0], "O36": [5.66, 1.77, 10.92], "O37": [8.77, 8.61, 8.5], "O38": [7.02, 0.33, 2.56], "O39": [8.23, 7.01, 6.43], "O40": [6.8, 1.05, 5.56], "O41": [7.72, 5.67, 1.35], "O42": [0.64, 8.27, 0.5], "O43": [2.64, 7.86, 10.18], "O44": [11.5, 5.07, 9.98], "O45": [0.98, 8.96, 3.02], "O46": [5.12, 11.03, 4.19], "O47": [3.79, 7.74, 5.06], "O48": [10.28, 8.83, 6.35], "O49": [7.5, 3.05, 1.66], "O50": [4.28, 0.6, 1.42], "O51": [0.59, 4.91, 3.74], "O52": [8.47, 2.7, 8.61], "O53": [1.67, 10.47, 10.31], "O54": [1.19, 5.09, 0.95], "O55": [7.66, 9.38, 6.22], "O56": [7.71, 4.5, 6.45], "O57": [4.53, 4.56, 9.02], "O58": [5.95, 7.52, 7.99], "O59": [5.62, 3.04, 6.74], "O60": [8.12, 8.2, 10.94], "O61": [3.11, 2.89, 6.31], "O62": [2.38, 3.17, 2.58], "O63": [5.27, 5.6, 5.72], "O64": [3.52, 6.6, 7.83], "O65": [8.94, 9.84, 3.62], "O66": [9.41, 5.48, 8.22], "O67": [10.05, 5.34, 5.6], "O68": [1.21, 8.91, 8.28], "O69": [1.12, 7.1, 4.92], "O70": [1.86, 9.39, 5.95], "O71": [2.33, 3.05, 11.3], "O72": [10.15, 9.88, 10.37], "Si73": [9.38, 8.56, 10.0], "Si74": [1.81, 5.68, 4.46], "Si75": [3.42, 10.78, 2.12], "Si76": [9.24, 1.53, 9.41], "Si77": [8.89, 5.51, 6.68], "Si78": [2.78, 1.64, 7.34], "Si79": [8.79, 8.51, 6.91], "Si80": [10.12, 5.56, 3.99], "Si81": [6.32, 6.26, 0.89], "Si82": [6.64, 0.58, 10.47], "Si83": [10.74, 6.03, 8.91], "Si84": [1.71, 8.65, 1.64], "Si85": [10.19, 1.62, 4.61], "Si86": [8.52, 4.29, 1.71], "Si87": [2.29, 9.29, 9.44], "Si88": [1.38, 1.95, 2.82], "Si89": [8.92, 11.12, 2.53], "Si90": [6.65, 8.75, 11.36], "Zr91": [0.4, 3.31, -0.05], "Zr92": [5.95, 7.39, 5.97], "Zr93": [6.93, 10.21, 4.43], "Zr94": [1.34, 6.52, 11.27], "Zr95": [3.6, 9.84, 5.12], "Zr96": [4.45, 6.58, 9.76], "Zr97": [10.69, 8.82, 4.27], "Zr98": [4.88, 1.88, 5.24], "Zr99": [4.35, 7.42, 3.09], "Zr100": [1.96, 7.36, 6.81], "Zr101": [3.2, 4.63, 1.51], "Zr102": [4.08, 3.05, 10.37], "Zr103": [0.37, 10.51, 7.14], "Zr104": [11.0, 0.06, 11.61], "Zr105": [4.13, 4.61, 6.97], "Zr106": [7.69, 2.56, 6.78], "Zr107": [5.52, 9.49, 8.31], "Y108": [5.77, 2.05, 1.76]}}, "gap_in_hse06_ev": 5.65, "gap_in_r2scan_ev": 4.43, "levels": [{"charges": "0/−1", "above_valence_edge_in_hse06_ev": 1.3, "below_conduction_edge_in_hse06_ev": 4.35, "above_valence_edge_in_r2scan_ev": 0.58, "notes_on_hse06": ["Here the spin changes on the atoms beside the Y, and hardly on the Y itself."]}], "vertical_levels": [{"from_charge": "0", "to_charge": "−1", "above_valence_edge_in_hse06_ev": 3.0, "below_conduction_edge_in_hse06_ev": 2.65}], "states_in_hse06": [{"charge": "0", "unpaired_electrons": 1, "carriers": "on or beside the defect", "lowest_of_the_charges_tried_at_fermi_levels": "below 1.30 eV", "formation_energy_in_r2scan_ev": 1.74, "bonds_of_the_added_Y": "O at 2.13, O at 2.29, O at 2.29, O at 2.36, O at 2.37, O at 2.54, O at 2.57 Å", "atoms_with_most_spin": [{"atom": "O49", "spin": 0.86, "from_the_added_atom_angstrom": 2.5, "bonds": "Si at 1.68, Y at 2.54 Å"}], "other_minima": [{"uncorrected_energy_over_this_in_hse06_ev": -0.22, "unpaired_electrons": 1, "carriers": "some trapped elsewhere in the film"}, {"uncorrected_energy_over_this_in_hse06_ev": 0.67, "unpaired_electrons": 1}], "unpaired_electrons_tried_in_either_method": [1], "starts": {"HSE06": 4, "r²SCAN": 11}, "largest_force_ev_per_angstrom": 0.026, "relaxed_positions_of_atoms_that_moved_over_0.15_angstrom": {"O1": [9.7, 7.2, 4.07], "O2": [6.53, 10.64, -0.3], "O3": [0.87, 6.46, 8.23], "O6": [3.58, 9.32, 3.01], "O8": [5.97, 8.2, 4.08], "O10": [9.09, 4.72, 3.22], "O11": [3.63, 0.64, 6.27], "O12": [2.32, 5.28, 6.05], "O13": [9.26, 2.35, 5.77], "O14": [3.98, 10.01, 8.93], "O16": [1.3, 1.24, 7.14], "O17": [4.94, 9.34, 6.45], "O18": [3.36, 2.71, 8.16], "O20": [6.23, 8.1, 1.04], "O21": [9.89, 0.59, 8.3], "O22": [0.23, 2.12, 4.12], "O23": [9.89, 4.21, 0.73], "O24": [5.72, 8.5, 10.14], "O26": [6.65, 11.3, 8.63], "O27": [5.05, 2.81, 3.16], "O30": [4.45, 3.42, 0.58], "O31": [2.37, 11.45, 3.32], "O32": [1.88, 9.96, 1.23], "O33": [3.4, 5.34, 10.4], "O35": [9.9, 7.28, 9.72], "O36": [5.63, 1.98, 10.6], "O37": [8.43, 9.06, 8.6], "O38": [7.07, 0.08, 2.42], "O39": [8.61, 6.94, 6.95], "O40": [6.79, 0.94, 5.42], "O41": [7.78, 5.87, 1.34], "O42": [0.67, 7.78, 0.33], "O43": [2.98, 7.86, 10.12], "O44": [11.54, 5.39, 10.36], "O45": [0.77, 8.5, 2.95], "O46": [5.12, 10.93, 4.08], "O48": [10.22, 9.0, 6.59], "O49": [7.59, 3.27, 1.49], "O50": [3.91, 0.42, 1.33], "O53": [1.81, 10.41, 10.4], "O54": [1.95, 4.73, 0.95], "O55": [7.53, 9.13, 6.16], "O56": [7.75, 4.5, 6.75], "O57": [5.02, 4.65, 8.7], "O58": [6.1, 7.51, 7.96], "O59": [5.64, 2.99, 6.43], "O60": [8.16, 8.61, 11.17], "O61": [3.18, 2.91, 5.69], "O62": [2.37, 3.02, 2.97], "O63": [5.23, 5.52, 5.51], "O64": [3.8, 6.68, 7.54], "O66": [9.88, 5.07, 8.29], "O67": [10.03, 5.15, 5.68], "O68": [1.66, 9.1, 8.19], "O69": [1.04, 7.05, 5.14], "O70": [1.69, 9.39, 5.75], "O71": [2.16, 2.78, 10.61], "O72": [10.32, 9.86, 10.32], "Si73": [9.26, 8.72, 9.99], "Si75": [3.12, 10.62, 2.12], "Si77": [9.05, 5.38, 6.93], "Si78": [2.75, 1.87, 6.92], "Si79": [8.73, 8.53, 7.08], "Si80": [10.06, 5.62, 4.14], "Si81": [6.33, 6.42, 0.91], "Si82": [6.6, 0.77, 10.19], "Si83": [10.8, 6.11, 9.09], "Si84": [1.49, 8.37, 1.56], "Si85": [10.03, 1.58, 4.61], "Si86": [8.67, 4.55, 1.67], "Si87": [2.62, 9.36, 9.51], "Si88": [1.29, 1.87, 2.95], "Si89": [8.97, 10.98, 2.49], "Si90": [6.61, 8.96, 11.38], "Zr91": [0.68, 3.35, 0.01], "Zr92": [5.57, 7.35, 6.02], "Zr94": [1.93, 6.31, 11.36], "Zr96": [4.82, 6.58, 9.47], "Zr97": [10.74, 8.85, 4.48], "Zr98": [4.93, 1.84, 4.93], "Zr101": [3.73, 4.17, 2.21], "Zr102": [3.98, 3.35, 10.14], "Zr105": [4.18, 4.48, 6.83], "Zr107": [5.76, 9.54, 8.27], "Y108": [5.68, 1.62, 1.3]}}, {"charge": "−1", "unpaired_electrons": 0, "lowest_of_the_charges_tried_at_fermi_levels": "above 1.30 eV", "formation_energy_in_r2scan_ev": 2.32, "correction_included_in_hse06_ev": 0.11, "bonds_of_the_added_Y": "O at 2.15, O at 2.27, O at 2.31, O at 2.32, O at 2.40, O at 2.40, O at 2.74 Å", "unpaired_electrons_tried_in_either_method": [0], "starts": {"HSE06": 1, "r²SCAN": 7}, "largest_force_ev_per_angstrom": 0.041, "relaxed_positions_of_atoms_that_moved_over_0.15_angstrom": {"O1": [9.72, 7.18, 3.99], "O2": [6.53, 10.62, -0.32], "O3": [0.87, 6.45, 8.19], "O6": [3.62, 9.34, 2.99], "O7": [9.98, 10.75, 1.28], "O8": [5.98, 8.2, 4.09], "O11": [3.61, 0.64, 6.28], "O13": [9.27, 2.35, 5.78], "O14": [3.96, 10.01, 8.93], "O16": [1.28, 1.23, 7.14], "O17": [4.9, 9.32, 6.47], "O18": [3.33, 2.72, 8.16], "O20": [6.25, 8.07, 1.04], "O21": [9.87, 0.58, 8.29], "O22": [0.25, 2.09, 4.14], "O23": [9.92, 4.22, 0.75], "O24": [5.69, 8.49, 10.14], "O26": [6.62, 11.29, 8.62], "O27": [5.0, 2.86, 3.21], "O30": [4.44, 3.47, 0.59], "O31": [2.42, 11.47, 3.32], "O32": [1.97, 10.01, 1.22], "O33": [3.36, 5.36, 10.4], "O35": [9.94, 7.33, 9.69], "O36": [5.59, 1.98, 10.59], "O37": [8.42, 9.06, 8.58], "O38": [7.08, 0.08, 2.44], "O39": [8.56, 6.95, 6.9], "O40": [6.8, 0.96, 5.41], "O41": [7.81, 5.83, 1.29], "O42": [0.7, 7.87, 0.34], "O43": [2.96, 7.86, 10.12], "O44": [11.52, 5.41, 10.34], "O45": [0.81, 8.57, 2.95], "O48": [10.2, 8.99, 6.57], "O49": [7.53, 3.19, 1.49], "O50": [4.02, 0.51, 1.37], "O54": [1.91, 4.78, 0.95], "O55": [7.51, 9.16, 6.17], "O56": [7.74, 4.5, 6.73], "O57": [4.99, 4.65, 8.7], "O59": [5.62, 2.99, 6.45], "O60": [8.16, 8.59, 11.14], "O61": [3.16, 2.91, 5.7], "O62": [2.33, 3.04, 2.94], "O63": [5.22, 5.52, 5.52], "O64": [3.79, 6.69, 7.53], "O66": [9.85, 5.11, 8.26], "O67": [10.0, 5.18, 5.63], "O68": [1.64, 9.09, 8.18], "O69": [1.03, 7.05, 5.11], "O70": [1.7, 9.39, 5.75], "O71": [2.12, 2.79, 10.64], "Si73": [9.26, 8.75, 9.98], "Si75": [3.22, 10.67, 2.1], "Si77": [9.03, 5.4, 6.89], "Si78": [2.73, 1.87, 6.92], "Si79": [8.72, 8.54, 7.06], "Si82": [6.56, 0.76, 10.19], "Si83": [10.8, 6.13, 9.06], "Si84": [1.55, 8.44, 1.56], "Si85": [10.04, 1.57, 4.62], "Si87": [2.59, 9.36, 9.51], "Si88": [1.29, 1.86, 2.95], "Si89": [8.98, 10.98, 2.49], "Si90": [6.61, 8.95, 11.38], "Zr91": [0.61, 3.4, 0.07], "Zr92": [5.56, 7.35, 6.02], "Zr94": [1.9, 6.33, 11.36], "Zr96": [4.8, 6.57, 9.48], "Zr97": [10.73, 8.83, 4.45], "Zr98": [4.91, 1.84, 4.95], "Zr101": [3.72, 4.18, 2.23], "Zr102": [3.92, 3.34, 10.17], "Zr105": [4.16, 4.48, 6.84], "Zr107": [5.73, 9.53, 8.28], "Y108": [5.87, 1.82, 1.33]}}]}